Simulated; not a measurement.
{"formula": "La3SbPO", "space_group": "P2_1/m", "property": "relaxed structure and formation energy", "method": {"name": "r²SCAN+rVV10", "program": "dft"}, "notes": ["A learned potential took the relaxation's first steps, and DFT finished it. No distortion of lower symmetry was looked for, except any that an order of spins or orbitals brings, so the crystal may be unstable against one.", "The values with spin–orbit coupling rest on a further run, with no atom moved. All the others leave it out.", "The hull is built from a list of measured and predicted phases of these elements, in the same method. Most of those were relaxed by a learned potential and then loosely by DFT, which in a few left the potential's cell as it was.", "The states at the Fermi level are averaged over about 0.1 eV.", "A label such as La1 counts that element's sites, in the structure's order.", "Our list of phases has no other structure of this formula, so none was compared."], "structure": {"cell": {"a": 8.975, "b": 4.281, "c": 9.293, "beta": 102.05}, "sites": [["La", "2e", 0.0726, 0.25, 0.3349], ["La", "2e", 0.3278, 0.25, 0.9798], ["La", "2e", 0.6129, 0.25, 0.352], ["Sb", "2e", 0.6738, 0.25, 0.725], ["P", "2e", 0.1566, 0.25, 0.6571], ["O", "2e", 0.5869, 0.25, 0.0912]], "relaxed_in": "r²SCAN+rVV10", "before_relaxation": {"source": "a calculated one from the Alexandria database", "space_group": "P2_1/m", "cell": {"a": 8.997, "b": 4.293, "c": 9.349, "beta": 102.21}, "sites": [["La", "2e", 0.0726, 0.25, 0.3388], ["La", "2e", 0.3285, 0.25, 0.979], ["La", "2e", 0.6132, 0.25, 0.3524], ["Sb", "2e", 0.6763, 0.25, 0.7266], ["P", "2e", 0.1571, 0.25, 0.658], ["O", "2e", 0.5868, 0.25, 0.0915]]}}, "values": {"formation_energy_eV_per_atom": -2.151, "energy_above_hull_meV_per_atom": 45, "cohesive_energy_eV_per_atom": 5.8, "band_gap_eV": 0.0, "states_at_fermi_level_per_eV_per_atom": 0.42, "unenhanced_sommerfeld_coefficient_mJ_per_K2_per_mol_of_atoms": 1.0, "density_g_per_cm3": 5.57, "volume_Å3_per_atom": 29.1, "magnetic_order": "none", "formation_energy_with_spin_orbit_eV_per_atom": -2.154, "band_gap_with_spin_orbit_eV": 0.0, "states_at_fermi_level_with_spin_orbit_per_eV_per_atom": 0.42, "dimensions_of_bonding": 3, "is_polar": false, "nearest_neighbours_Å": {"La–O": 2.34, "La–P": 2.93, "La–Sb": 3.26}, "neighbours": {"La1": "3 P (1 at 2.93 and 2 at 2.98 Å) and 2 Sb at 3.26 Å [LaP₃, with angles of 90 and 92°]", "La2": "3 O (1 at 2.34 and 2 at 2.41 Å), 1 P at 3.07 Å, 2 Sb at 3.48 Å and 5 La (2 at 3.71, 1 at 3.85 and 2 at 3.88 Å)", "La3": "1 O at 2.39 Å, 2 P at 2.99 Å, 3 Sb (2 at 3.31 and 1 at 3.39 Å) and 3 La (1 at 3.85 and 2 at 3.88 Å)", "Sb": "7 La at 3.26 to 3.48 Å", "P": "6 La at 2.93 to 3.07 Å [PLa₆ octahedron, angles 80 to 101°]", "O": "4 La (1 at 2.34, 1 at 2.39 and 2 at 2.41 Å) [OLa₄ tetrahedron, angles 103 to 125°]"}, "lowest_mixture_of_other_formulas": [{"formula": "La9Sb5O5", "space_group": "P4/n", "share_of_atoms": 0.507, "formation_energy_eV_per_atom": -2.494, "structure_is_from": "the Materials Project"}, {"formula": "La7SbP5", "space_group": "Cmcm", "share_of_atoms": 0.433, "formation_energy_eV_per_atom": -1.671, "structure_is_by_analogy": true}, {"formula": "La2O3", "space_group": "P-3m1", "share_of_atoms": 0.033, "formation_energy_eV_per_atom": -3.738, "structure_is_from": "the Materials Project"}, {"formula": "LaO", "space_group": "Fm-3m", "share_of_atoms": 0.027, "formation_energy_eV_per_atom": -3.13, "structure_is_from": "the Materials Project"}], "energy_above_that_mixture_meV_per_atom": 45}, "notes_on_the_results": {"notes": ["Through its 3 P, La1 shares edges with 3 La, and corners with 9 La (La–P–La 90 to 180°). Through its 1 P and 3 O, La2 shares edges with 4 La, and corners with 6 La (La–O/P–La 101 to 165°). Through its 2 P and 1 O, La3 shares edges with 3 La, and corners with 7 La (La–O/P–La 90 to 180°). That count leaves out Sb.", "The formation energy is relative to double hcp La, rhombohedral Sb, black P (measured enthalpies usually start from red P or else from white P, which lies higher) and O₂ molecules.", "No lower state came from starting with parallel spins."], "on_the_method": {"known_error": "On compounds with a large volume per atom in our tests, it missed measured formation enthalpies by 0.06 eV per atom and volumes by 1.7% on average. Its competing phases and elements may have used any of our builds. Put on one zero, their energies agreed within 0.13 meV per atom in nine of ten, but about one magnetic run in fifty ended in another state."}}, "run_times": {"relaxation_and_ground_state": ["The learned potential PET-MAD, first guess at the structure, which DFT may not use (12 atoms): 11 s on 4 vCPUs (Intel Xeon).", "r²SCAN+rVV10 single point (12 atoms, 24 k-points, spin-polarised): 27 s on 4 vCPUs (AMD EPYC).", "r²SCAN+rVV10 single point, 4 runs (12 atoms): from 6 s (90 k-points, light settings) to 17 s (252 k-points) on 16 vCPUs (AMD EPYC), summing to 48 s.", "r²SCAN+rVV10 relaxation (12 atoms, 120 k-points, 6 steps): 18 s on 16 vCPUs (AMD EPYC).", "r²SCAN+rVV10 single point with band energies (12 atoms, 144 k-points, bands at 210 k-points): 22 s on 16 vCPUs (AMD EPYC).", "r²SCAN+rVV10 single point with density of states (12 atoms, 70 k-points, 560-point k-mesh for the density of states): 15 s on 16 vCPUs (AMD EPYC).", "r²SCAN+rVV10+SOC single point with density of states (12 atoms, 70 k-points, 560-point k-mesh for the density of states): 76 s on 16 vCPUs (AMD EPYC).", "Together these used 50 vCPU-minutes."]}}